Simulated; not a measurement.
{"formula": "MgHfNiIr", "space_group": "F-43m", "property": "orbital make-up of the electronic states", "method": {"name": "r²SCAN, with Löwdin's projections of the states", "program": "our DFT code", "known_error": "In our tests on 61 crystals, our DFT code and VASP agreed within 0.05 eV on a centre and 1 point on a share nine times in ten, but another choice of orbitals often changes a share by 10 to 60% of itself, and typically moves a centre by 0.1 eV, or by 0.3 for an early metal's d and 0.7 for a metal's p."}, "notes": ["Our DFT code projects the states on free atoms' orbitals, made orthogonal by Löwdin's method, and our own script averages over energy, so counts and shares are approximate.", "A shell's centre is the mean energy of the middle 80% of its filled states, over all its element's atoms, and its marks are the means around their 10% and 90% points. Its count includes its share of the bonds, so a formally empty shell has one too.", "Energies are from the Fermi level, and states are counted down to −12 eV, or −17 for Hf 5d. A shell may have gaps between its marks, so its centre is a mean and needn't be a level. Weight in a distant band can pull a mark far out, and the centre too.", "Densities of states are of both spins, and are converged to about 5%, except beside narrow peaks and in dips. Those at the Fermi level are averaged over about 0.1 eV, so beside a steep edge they take in its tail.", "The rest of the states lies in shells that aren't named, such as most elements' outer s, or in no orbital, as between the atoms. Most metals' empty p shells aren't projected on, so their neighbours' counts and shares take in part of that weight.", "These states are calculated without spin–orbit coupling, which would split Hf 5d and Ir 5d."], "values": {"filled_shells": {"Hf 5d": {"electrons_per_atom": 3.2, "centre_eV": -3.06, "lower_mark_eV": -4.9, "upper_mark_eV": -0.7}, "Ni 3d": {"electrons_per_atom": 8.9, "centre_eV": -1.97, "lower_mark_eV": -3.3, "upper_mark_eV": -1.1}, "Ir 5d": {"electrons_per_atom": 8.2, "centre_eV": -3.15, "lower_mark_eV": -4.5, "upper_mark_eV": -1.6}}, "states_at_the_fermi_level_per_eV_per_atom": 0.52, "mean_states_per_eV_per_atom_in_ranges_from_the_fermi_level": {"−1.5 to 0 eV": 0.58, "−0.3 to 0 eV": 0.7, "0 to 0.3 eV": 0.44, "0 to 1.5 eV": 0.51}, "shares_at_the_fermi_level_percent": {"Ni 3d": 31, "Hf 5d": 25, "Ir 5d": 16, "the rest": 28}, "states_at_the_fermi_level_per_eV_per_atom_of_its_element": {"Hf 5d": 0.51, "Ni 3d": 0.65, "Ir 5d": 0.34}}, "structure": {"cell": {"a": 6.279}, "sites": [["Mg", "4a", 0, 0, 0], ["Hf", "4b", 0.5, 0.5, 0.5], ["Ni", "4c", 0.25, 0.25, 0.25], ["Ir", "4d", 0.75, 0.75, 0.75]], "relaxed_in": "r²SCAN", "starting_structure": "a calculated one from the Alexandria database"}, "ground_state": {"method": "r²SCAN", "program": "our DFT code", "energy_above_hull_meV_per_atom": 18, "magnetic_order": "none"}, "notes_on_the_results": {"notes": ["Within 1.5 eV of the Fermi level the density of states, per eV and atom and averaged over about 0.1 eV, is highest (1.42) at the lower end of that range. Within 1.5 eV of the Fermi level it is lowest (0.15) at the upper end of that range."]}, "run_times": {"this_property": ["Our DFT code, r²SCAN single point with density of states (4 atoms, 10×10×10 k-mesh, 18×18×18 k-mesh for the density of states): 25 s on 4 vCPUs (AMD EPYC)."]}}